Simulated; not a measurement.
{"formula": "TiFeRuGe", "space_group": "F-43m", "property": "refractive index and optical absorption", "method": {"name": "r²SCAN by independent particles, moved to HSE06's gap, without excitons, local fields, phonons or spin–orbit coupling", "program": "dft"}, "notes": ["The onsets share the error of HSE06's gap. In our tests on eight compounds of Cr, Fe, Co or Ni without moments, HSE06's gap was always wider than the measured one, by 0.5 to 2.3 eV, about as much as it lay above plain r²SCAN's.", "The remaining notes are on the crystal's structure and ground state.", "r²SCAN puts the magnetic metals Cr, Fe and Co too low in energy beside many of their compounds, so one that has been made can seem unstable, most of all where that element is among its competing phases.", "In an intermetallic compound, boride, carbide or silicide of a transition metal, the gap in r²SCAN can be too wide as well as too narrow."], "caution": "Some of these results are doubtful; see the notes after them.", "structure": {"cell": {"a": 5.907}, "sites": [["Ti", "4a", 0, 0, 0], ["Fe", "4c", 0.25, 0.25, 0.25], ["Ru", "4d", 0.75, 0.75, 0.75], ["Ge", "4b", 0.5, 0.5, 0.5]], "relaxed_in": "r²SCAN", "starting_structure": "a calculated one from the Open Quantum Materials Database"}, "values": {"refractive_index_at_long_wavelengths": 4.56, "electronic_permittivity": 20.8, "refractive_index_at_589_nm": 5.41, "abbe_number": null, "onset_of_direct_absorption_at_1_per_μm_eV": 1.49, "onset_above_band_gap_eV": 0.16, "onset_of_direct_absorption_at_10_per_μm_eV": 1.95, "direct_absorption_at_589_nm_per_μm": 11, "efficiency_of_an_ideal_solar_cell_0.5_μm_thick_by_direct_absorption_percent": 27.8}, "ground_state": {"method": "r²SCAN", "program": "dft", "energy_above_hull_meV_per_atom": 84, "magnetic_order": "none"}, "notes_on_the_results": {"notes": ["The shift to HSE06's gap, of 1.04 eV, is probably set by d or f levels. It would then be false for the other transitions, and this spectrum far from the real one.", "Every transition is moved up by 1.04 eV, which makes the least direct gap 1.49 eV, as in HSE06. The band gap in HSE06 is 1.34 eV, and without phonons nothing is absorbed between the two.", "The transition across r²SCAN's least direct gap, at Γ, is allowed: its Kane energy 2|p|²/m is 1.45 eV, as a mean over polarisations. Several states lie at each end, and the Kane energy is summed over those at one end.", "Up to 8 eV, the mean ε₂, smoothed by 0.1 eV, has peaks of 37 at 3.6 eV and 36 at 4.2 eV.", "Light of 589 nm lies above the direct gap, so the index there is the real part of a complex one, which we haven't tested and which can change fast with the wavelength. The index rises by 0.4187 from 656 to 486 nm, for an Abbe number of 10.5, which doesn't count, since the crystal absorbs at or near those wavelengths.", "Sunlight (AM1.5G) offers 35.1 mA/cm² above the band gap of 1.34 eV, of which a film 500 nm thick on a mirror, with no reflection at its front, absorbs 29.1 by direct transitions. With only the radiative loss of a perfect absorber with that gap, a film's efficiency would be 27.8%. That is as uncertain as the absorption near the edge.", "The shift exceeds the gap that it corrects, so the strength of the absorption near the edge is uncertain."], "on_the_method": {"known_error": "In our test on pyrite, in which so large a shift was set by d levels, this method put the edge of absorption over 1 eV too high."}}, "run_times": {"this_property": ["HSE06 single point with band energies (4 atoms, 7×7×7 k-mesh, bands at 2 k-points): 10 s on 16 vCPUs (AMD EPYC).", "r²SCAN single point with independent-particle optics (4 atoms, 9×9×9 k-mesh, 57 bands, k·p interpolation between the k-points): 21 s on 4 vCPUs (AMD EPYC).", "r²SCAN single point with independent-particle optics (4 atoms, 9×9×9 k-mesh, 1 k-point for the optics, 21 empty bands): 8 s on 4 vCPUs (AMD EPYC).", "Together these used 4.6 vCPU-minutes."]}}